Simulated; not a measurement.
{"formula": "SrIrGaAl3", "space_group": "Pmma", "property": "optical response and colour of a metal", "method": {"name": "r²SCAN", "program": "dft", "known_error": "In our tests on 21 metals, its reflectance near 633 nm missed the measured one by 4 percentage points in the median, but by 19 to 28 in copper, TiN and AuAl₂, and in an earlier test by 38 in VN."}, "notes": ["The spectrum is that of independent particles, without local fields or spin–orbit coupling. The free electrons' damping isn't calculated, but taken as 0.1 eV. The transitions between bands are smeared by 0.1 eV, and their lifetimes, which would smooth peaks and dips, are left out.", "A reflectance is a flat surface's at normal incidence, and the colour is that of its mirror reflection in daylight. They and ε are means over polarisations. The film is free-standing and has that mean ε, and the sunlight is AM1.5G. The sphere is far smaller than the wavelength, and a value for a range is a mean over photon energy.", "The lowest plasmon is taken as the first energy at which ε₁ rises through zero with an ε₂ under 2, or under 5 if that zero is sharp. The strongest peak of energy loss can lie far higher. Over 8 eV ε₁ often grazes zero, so the plasmon can be many eV wide, and another zero could have counted. Its energy hasn't been tested against measurement."], "structure": {"cell": {"a": 7.839, "b": 4.126, "c": 7.313}, "sites": [["Sr", "2e", 0.25, 0, 0.3897], ["Ir", "2e", 0.25, 0, 0.8167], ["Ga", "2f", 0.25, 0.5, 0.0634], ["Al", "2a", 0, 0, 0], ["Al", "4j", 0.0728, 0.5, 0.7201]], "relaxed_in": "r²SCAN", "starting_structure": "a calculated one from the Open Quantum Materials Database"}, "values": {"unscreened_plasma_energy_of_free_electrons_eV": 3.97, "least_unscreened_plasma_energy_over_polarisations_eV": 3.11, "polarisation_of_plasmon_and_onset": "along b", "lowest_plasmon_eV": 14.32, "interband_onset_eV": null, "reflectance_percent": {"450 nm": 56, "550 nm": 55, "633 nm": 51, "650 nm": 50}, "permittivity_at_633_nm": {"ε1": 17, "ε2": 23}, "interband_ε2": {"0.5 eV": 14, "0.75 eV": 11, "1 eV": 10, "1.25 eV": 10, "1.5 eV": 12, "2 eV": 24, "3 eV": 17, "5 eV": 7.2}, "colour_CIELAB": {"L*": 79, "a*": -3, "b*": -2, "C*": 3}, "sunlight_absorbed_by_an_opaque_piece_percent": 49, "daylight_through_a_10_nm_film_percent": 16, "width_of_hyperbolic_range_eV": 0.0, "absorption_of_a_small_sphere_in_water_um2_per_um3": {"400 to 700 nm": 10, "700 to 1350 nm": 5.8}, "mean_interband_ε2_from_800_to_2500_nm": 11}, "ground_state": {"method": "r²SCAN", "program": "dft", "energy_above_hull_meV_per_atom": 86, "magnetic_order": "none"}, "notes_on_the_results": {"notes": ["The free electrons' plasma energy is 3.97 eV (4.1 along a, 4.6 along b and 3.1 along c). The plasmon is given for light polarised along b, where the crystal conducts best. That polarisation's ε₁ first rises through zero at 1.18 eV, but with an ε₂ of 5.2 that is too damped to count as a plasmon. The lowest zero that is sharp, or has little loss, is the plasmon at 14.32 eV.", "Up to 8 eV, the mean ε₂ of the transitions between bands has a local peak of 27 at 2.3 eV. For light polarised along b, the ε₂ of the transitions between bands is already over 1 at 0.3 eV, the lowest energy that is looked at, so no onset is given. A clear window, in which it stays under 1 just above the plasmon, is looked for only where the plasmon lies under 5 eV.", "At 633 nm, by axis, ε is 16 + 24i along a, 18 + 14i along b and 16 + 30i along c. Depending on the polarisation, it reflects 52% along a, 45% along b and 55% along c, a contrast of 10 points.", "Between 0.5 and 5 eV, a small sphere of it in water absorbs with its most prominent peak at 1.12 eV, where its cross-section for each volume is 10 μm² per μm³ and ε is −2.6 + 5.6i for the polarisation that absorbs most. By 5 eV that cross-section has risen further, to 70. The sphere's plasmon needs ε₁ near −3.5 and a small ε₂.", "From 2.31 eV to 3.66 eV, ε₁ is negative for one polarisation and positive for another, and that is the widest of several such stretches. But to count as hyperbolic it has to be larger in size than ε₂ in both, and no such range is 0.05 eV wide. Within that stretch it comes nearest at 2.55 eV, where ε is −2.5 + 28i along a, 5.5 + 23i along b and −5.6 + 23i along c."]}, "run_times": {"this_property": ["r²SCAN single point with independent-particle optics (12 atoms, 270 k-points, 135-point k-mesh for the optics, 139 bands, k·p interpolation between the k-points): 2.7 min on 4 vCPUs (Intel Xeon)."]}}